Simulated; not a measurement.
{"formula": "Mg2GaAs", "space_group": "Cm", "property": "band gap", "method": {"name": "HSE06, without phonons or spin–orbit coupling", "program": "dft", "known_error": "In our tests HSE06 closed several narrow gaps, of up to 0.3 eV, and an optical one of 0.75 eV. A zero can also be false where the real crystal has a lower symmetry."}, "caution": "The crystal's structure or ground state is in some doubt; see the notes after the results.", "values": {"band_gap_eV": 0.0}, "structure": {"cell": {"a": 7.334, "b": 4.262, "c": 11.444, "beta": 103.81}, "sites": [["Mg", "2a", 0, 0, 0], ["Mg", "2a", 0.1515, 0, 0.6011], ["Mg", "2a", 0.4076, 0, 0.2109], ["Mg", "2a", 0.5978, 0, 0.8269], ["Ga", "2a", 0.4194, 0, 0.4492], ["Ga", "2a", 0.7448, 0, 0.4321], ["As", "2a", 0.6982, 0, 0.086], ["As", "2a", 0.9071, 0, 0.7584]], "relaxed_in": "r²SCAN", "starting_structure": "a calculated one from the Alexandria database"}, "ground_state": {"method": "r²SCAN", "program": "dft", "energy_above_hull_meV_per_atom": 89, "band_gap_eV": 0.0, "magnetic_order": "none"}, "notes_on_the_results": {"notes": ["The remaining notes are on the crystal's structure and ground state.", "The crystal's relaxation moved far from the starting structure."]}, "run_times": {"this_property": ["HSE06 single point with band energies (8 atoms, 100 k-points, bands at 3 k-points): 37 s on 16 vCPUs (AMD EPYC)."]}}